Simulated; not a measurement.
{"formula": "BaAl2Ti2O8", "space_group": "P-3", "property": "Seebeck coefficient against doping and temperature", "of": {"carriers": "electrons"}, "method": {"name": "Boltzmann equation at a constant relaxation time, on r²SCAN's bands with spin–orbit coupling", "program": "The DFT code and BoltzTraP2 26.3.1", "known_error": "In our only tests with gaps over 1 eV in r²SCAN, on three oxides and TiCoSb, whose gaps reach 2.2 eV, it fell short of all 14 measured coefficients, typically by a third."}, "notes": ["BoltzTraP2 interpolated the bands from 153 k-points that symmetry leaves distinct, and misses further points near the edges by about 1 meV.", "Each mass is that of one parabolic band with as many electrons and the same conductivity or Seebeck coefficient.", "The values without an axis are for grains of all orientations side by side.", "While one sign of carrier conducts, the coefficient depends on how the relaxation time changes with energy, and not on its length. The second set of values has scattering in proportion to the density of states, which in doped crystals missed measurements by more, nearly always falling short, and sometimes had the wrong sign.", "Doping only moves the Fermi level in the static crystal's bands, which is crude at 10²¹ per cm³. Phonon drag and polarons are left out, and whether the crystal can be so doped or so heated isn't calculated.", "The remaining notes are on the crystal's structure and ground state.", "In a wide-gap oxide of Ti, V, Nb, Ta, Mo or W, the gap in r²SCAN is typically 0 to 15% below the measured edge of absorption, by our tests."], "caution": "Some of these results are doubtful; see the notes after them.", "structure": {"cell": {"a": 5.543, "c": 7.996}, "sites": [["Ba", "1a", 0, 0, 0], ["Al", "2d", "1/3", "2/3", 0.2791], ["Ti", "2d", "1/3", "2/3", 0.716], ["O", "2d", "1/3", "2/3", 0.4961], ["O", "6g", 0.0062, 0.4122, 0.2012]], "relaxed_in": "r²SCAN", "starting_structure": "a calculated one, made by putting other elements into a structure from the Materials Project or the Crystallography Open Database and relaxing it with the learned potential PET-OMat"}, "values": {"net_doping_per_cm3": [1e+18, 1e+19, 1e+20, 1e+21], "seebeck_coefficient_microvolt_per_K": {"300 K": [-832, -634, -435, -236], "600 K": [-866, -667, -469, -269], "900 K": [-883, -684, -486, -286]}, "seebeck_coefficient_with_scattering_by_density_of_states_microvolt_per_K": {"300 K": [-826, -627, -429, -230], "600 K": [-900, -705, -508, -312], "900 K": [-1036, -840, -642, -448]}, "seebeck_coefficient_by_axis_microvolt_per_K": {"a": {"300 K": [-825, -627, -428, -228], "600 K": [-860, -661, -463, -263], "900 K": [-878, -679, -481, -281]}, "c": {"300 K": [-871, -672, -474, -272], "600 K": [-890, -692, -493, -293], "900 K": [-901, -703, -504, -304]}}, "conductivity_over_relaxation_time_1e18_per_ohm_m_s": {"300 K": [0.0027, 0.027, 0.27, 2.6], "600 K": [0.0017, 0.017, 0.17, 1.7], "900 K": [0.0012, 0.012, 0.12, 1.2]}, "conductivity_over_relaxation_time_by_axis_1e18_per_ohm_m_s": {"a": {"300 K": [0.0034, 0.034, 0.34, 3.2], "600 K": [0.0021, 0.021, 0.21, 2.0], "900 K": [0.0014, 0.014, 0.14, 1.4]}, "c": {"300 K": [0.0012, 0.012, 0.12, 1.2], "600 K": [0.001, 0.01, 0.1, 0.99], "900 K": [0.00078, 0.0078, 0.078, 0.76]}}, "fermi_level_above_the_conduction_band_bottom_eV": {"300 K": [-0.21, -0.15, -0.09, -0.02], "600 K": [-0.45, -0.33, -0.21, -0.09], "900 K": [-0.71, -0.53, -0.35, -0.17]}, "conductivity_mass_in_electron_masses": {"300 K": [10, 10, 11, 11], "600 K": [16, 16, 16, 17], "900 K": [23, 23, 23, 24]}, "seebeck_mass_in_electron_masses": {"300 K": [14, 14, 14, 13], "600 K": [8.9, 8.9, 8.9, 8.5], "900 K": [6.8, 6.8, 6.8, 6.5]}, "highest_power_factor_over_relaxation_time_1e10_W_per_m_K2_s": {"300 K": 14, "600 K": 12, "900 K": 9.5}, "doping_at_that_power_factor_per_cm3": {"300 K": 1e+21, "600 K": 1e+21, "900 K": 1e+21}, "seebeck_coefficient_at_that_power_factor_microvolt_per_K": {"300 K": -236, "600 K": -269, "900 K": -286}, "gap_of_these_bands_eV": 5.29}, "ground_state": {"method": "r²SCAN", "program": "dft", "energy_above_hull_meV_per_atom": 60, "magnetic_order": "none"}, "notes_on_the_results": {"notes": ["The electrons are so heavy that they may hop rather than move in bands, which the calculation assumes.", "The bands have a gap of 5.29 eV, against a gap of 5.29 eV without spin–orbit coupling.", "Within 0.3 eV of their bottom, the conduction bands have minima at L (one valley), at H (2 valleys, 0.02 eV higher), at L (3 valleys, 0.09 eV higher), at M (3 valleys, 0.19 eV higher) and further off at other points. Valleys with a barrier of under 15 meV between them count as one.", "The highest power factor is sought among the dopings of 10¹⁷ to 10²¹ per cm³ that give the coefficient the carriers' own sign, and leave the Fermi level within 0.5 eV of the gap. At 300, 600 and 900 K it is still rising at one of those limits."]}, "run_times": {"this_property": ["r²SCAN+SOC single point with band energies, 2 runs (13 atoms, 48 k-points): 15 s (bands at 38 k-points) and 26 s (bands at 147 k-points) on 16 vCPUs (Intel Xeon).", "BoltzTraP2, band interpolation and Boltzmann transport (13 atoms, 18 bands, 153 irreducible k-points): 6 s on 4 vCPUs (AMD EPYC).", "BoltzTraP2, band interpolation and search for valleys (13 atoms, 18 bands, 153 irreducible k-points): 3 s on 4 vCPUs (AMD EPYC).", "Together these used 12 vCPU-minutes."]}}